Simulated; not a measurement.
{"formula": "SrTl2Po2", "space_group": "R-3m", "property": "spin–orbit splittings at the band edges", "method": {"name": "r²SCAN with spin–orbit coupling", "program": "dft", "known_error": "In our tests on 11 semiconductors with no atom heavier than tellurium, r²SCAN's split-off energies were typically 5% under the measured ones (in Carrier and Wei, arXiv:cond-mat/0403409), while its gaps are usually too narrow, and its spin splittings have had only one test against measurement (Sakano et al., arXiv:1205.3005)."}, "notes": ["The bands, and so the gap, were made self-consistent with spin–orbit coupling, with no atom moved.", "The crystal has an inversion, which with time reversal keeps every level twofold, so no band's spins are split.", "Coordinates of k are in the reciprocal axes of the conventional cell.", "The remaining notes are on the crystal's structure and ground state.", "Nearly all the compounds of Po from which the hull is built are copies of like elements' compounds, so a missing competing phase is likelier than usual.", "The ground state's two gaps alone don't show whether spin–orbit coupling has inverted the bands.", "Without spin–orbit coupling, the gap in r²SCAN+rVV10 of a compound of Pb, Bi or Po can be far wider than the real one, as it is in PbTe and Bi₂Te₃.", "With spin–orbit coupling a gap in r²SCAN+rVV10 is usually too narrow, unless the bands are inverted, so it needn't be nearer the real one than the gap without."], "caution": "Some of these results are doubtful; see the notes after them.", "values": {"r²SCAN_gap_without_the_coupling_eV": 1.23, "r²SCAN_gap_with_the_coupling_eV": 0.69, "valence_top_at": "Γ", "conduction_bottom_at": "near k = (0.43, 0, 1.02)", "valence_spin_splitting_meV": 0, "valence_spin_splitting_coefficient_α_eV_Å": 0, "conduction_spin_splitting_meV": 0, "conduction_spin_splitting_coefficient_α_eV_Å": 0}, "structure": {"cell": {"a": 4.832, "c": 28.005}, "sites": [["Sr", "3a", 0, 0, 0], ["Tl", "6c", 0, 0, 0.201], ["Po", "6c", 0, 0, 0.4037]], "relaxed_in": "r²SCAN+rVV10", "starting_structure": "a guess, made by putting other elements into another crystal's structure, with its cell estimated from like compounds, by learned potentials and a fit to DFT's volumes"}, "ground_state": {"method": "r²SCAN+rVV10", "program": "dft", "energy_above_hull_meV_per_atom": 20, "magnetic_order": "none"}, "notes_on_the_results": {"notes": ["In so narrow a gap the coupling may have inverted the bands, which this calculation doesn't check.", "Without the coupling, neither edge is a threefold level that lies clear of the other bands, so no split-off energy is given."]}, "run_times": {"this_property": ["r²SCAN single point, 2 runs (5 atoms): 4 s (50 k-points) and 10 s (256 k-points) on 4 vCPUs (Intel Xeon).", "r²SCAN single point with band energies, 2 runs (5 atoms, 50 k-points): 9 s (bands at 57 k-points) and 11 s (bands at 43 k-points) on 4 vCPUs (Intel Xeon).", "r²SCAN+SOC single point with band energies (5 atoms, 50 k-points, with a search for the band edges over many further k-points): 90 s on 16 vCPUs (Intel Xeon).", "Together these used 26 vCPU-minutes."]}}